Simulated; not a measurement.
{"formula": "CuMgGe2O6", "space_group": "C2/c", "property": "band gap", "method": {"name": "HSE06, without phonons or spin–orbit coupling", "program": "dft", "known_error": "In our tests on nine magnetic oxides of copper, HSE06's gap was always wider than the measured one, by 1.4 eV on average."}, "notes": ["Whether the gap is direct is judged in the zone of the magnetic cell, which is twice as large as the crystal's primitive cell and folds its bands.", "Excitations within a partly filled d shell can absorb light far below this gap.", "The remaining notes are on the crystal's structure and ground state.", "r²SCAN can choose the wrong magnetic order, or give one to a crystal that really has none."], "caution": "The crystal's structure or ground state is in some doubt; see the notes after the results.", "structure": {"cell": {"a": 9.66, "b": 9.175, "c": 5.096, "beta": 102.84}, "sites": [["Cu", "4e", 0, 0.0958, 0.25], ["Mg", "4e", 0, 0.7315, 0.25], ["Ge", "8f", 0.2003, 0.4062, 0.3036], ["O", "8f", 0.1132, 0.096, 0.6174], ["O", "8f", 0.1193, 0.2619, 0.1216], ["O", "8f", 0.1415, 0.4314, 0.6109]], "relaxed_in": "r²SCAN", "starting_structure": "a calculated one from the Alexandria database"}, "values": {"band_gap_eV": 3.58, "gap_type": "direct", "least_direct_gap_eV": 3.58, "sizes_of_the_largest_moments_within_atomic_spheres_μB": {"Cu": 0.79}}, "ground_state": {"method": "r²SCAN", "program": "dft", "energy_above_hull_meV_per_atom": 52, "band_gap_eV": 0.88, "magnetic_order": "antiferromagnetic"}, "notes_on_the_results": {"notes": ["The remaining notes are on the crystal's structure and ground state.", "Learned potentials relaxed some other structures of this formula and put them higher, and DFT didn't calculate them, so one may still be lower."]}, "run_times": {"this_property": ["HSE06 single point with band energies (40 atoms, 20 k-points, bands at 7 k-points, spin-polarised): 77 s on 32 vCPUs (AMD EPYC)."]}}